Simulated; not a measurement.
{"formula": "Sr3YFe2O8", "space_group": "Cm", "property": "electric field gradients and quadrupole couplings", "method": {"name": "r²SCAN+U (U = 2.5 eV on Fe)", "program": "dft", "known_error": "In our tests on 74 crystals, none a known magnet or with a U, 83 quadrupole couplings lay typically 10% from the measured ones, but small ones can be far off, and in four salts with nearly degenerate d orbitals Fe's Mössbauer splittings were mostly 1.6 to 3 times too large."}, "notes": ["The gradients are for atoms at rest. Vzz is the tensor's principal value of largest size. A coupling is the size of eQVzz/h, for the isotope's tabulated quadrupole moment Q (Stone, IAEA, INDC(NDS)-0833, 2021). A site's number counts its element's sites in the structure's order.", "The gradients are those of the magnetic state, whose order, uneven filling of the orbitals or slight distortion can give a site a gradient or an asymmetry that the structure's symmetry forbids. Where it makes a site's atoms differ, the largest is given. An NQR line leaves out the hyperfine field of that order, which would split it.", "The remaining notes are on the crystal's structure and ground state.", "In our tests on oxides, the gap in r²SCAN with a U missed measured ones by 0.5 eV on average, and was about as often too wide as too narrow.", "r²SCAN+U can choose the wrong magnetic order, or give one to a crystal that really has none."], "caution": "The crystal's structure or ground state is in some doubt; see the notes after the results.", "structure": {"cell": {"a": 12.614, "b": 5.358, "c": 5.437, "beta": 90.02}, "sites": [["Sr", "2a", 0, 0, 0], ["Sr", "2a", 0.2068, 0, 0.5035], ["Sr", "2a", 0.5006, 0, 0.5071], ["Y", "2a", 0.7151, 0, 0.0297], ["Fe", "2a", 0.3454, 0, 0.0053], ["Fe", "2a", 0.8561, 0, 0.5044], ["O", "2a", 0.0109, 0, 0.5179], ["O", "2a", 0.189, 0, 0.0274], ["O", "2a", 0.5458, 0, 0.9748], ["O", "2a", 0.6949, 0, 0.4456], ["O", "4b", 0.3412, 0.2522, 0.7665], ["O", "4b", 0.3585, 0.2458, 0.2439]], "relaxed_in": "r²SCAN+U (U = 2.5 eV on Fe)", "starting_structure": "a guess, made by putting other elements into a known structure and scaling its cell"}, "values": {"sites": {"Sr1": {"Vzz_1e21_V_per_m2": -5.5, "asymmetry": 0.14, "isotope": "87Sr", "quadrupole_coupling_size_MHz": 40.5, "highest_NQR_line_MHz": 6.75}, "Sr2": {"Vzz_1e21_V_per_m2": -4.01, "asymmetry": 0.24, "isotope": "87Sr", "quadrupole_coupling_size_MHz": 29.6, "highest_NQR_line_MHz": 4.91}, "Sr3": {"Vzz_1e21_V_per_m2": -3.47, "asymmetry": 0.58, "isotope": "87Sr", "quadrupole_coupling_size_MHz": 25.6, "highest_NQR_line_MHz": 4.15}, "Y": {"Vzz_1e21_V_per_m2": -10.6, "asymmetry": 0.61}, "Fe1": {"Vzz_1e21_V_per_m2": 2.42, "asymmetry": 0.16}, "Fe2": {"Vzz_1e21_V_per_m2": -2.84, "asymmetry": 0.48}, "O1": {"Vzz_1e21_V_per_m2": 3.6, "asymmetry": 0.1, "Vzz_axis": "along a (towards a neighbouring Fe)", "isotope": "17O", "quadrupole_coupling_size_MHz": 2.23, "highest_NQR_line_MHz": 0.667}, "O2": {"Vzz_1e21_V_per_m2": -2.49, "asymmetry": 0.18, "Vzz_axis": "at 88° to its shortest bond (to Fe)", "isotope": "17O", "quadrupole_coupling_size_MHz": 1.54, "highest_NQR_line_MHz": 0.46}, "O3": {"Vzz_1e21_V_per_m2": 0.58, "asymmetry": 0.27, "Vzz_axis": "at 55° to its shortest bond (to Y)", "isotope": "17O", "quadrupole_coupling_size_MHz": 0.361, "highest_NQR_line_MHz": 0.107}, "O4": {"Vzz_1e21_V_per_m2": 2.64, "asymmetry": 0.29, "Vzz_axis": "towards a neighbouring Fe", "isotope": "17O", "quadrupole_coupling_size_MHz": 1.64, "highest_NQR_line_MHz": 0.483}, "O5": {"Vzz_1e21_V_per_m2": 8.15, "asymmetry": 0.35, "Vzz_axis": "towards a neighbouring Fe", "isotope": "17O", "quadrupole_coupling_size_MHz": 5.04, "highest_NQR_line_MHz": 1.48}, "O6": {"Vzz_1e21_V_per_m2": 8.84, "asymmetry": 0.19, "Vzz_axis": "towards a neighbouring Fe", "isotope": "17O", "quadrupole_coupling_size_MHz": 5.47, "highest_NQR_line_MHz": 1.63}}}, "ground_state": {"method": "r²SCAN+U", "program": "dft", "energy_above_hull_meV_per_atom": 42, "magnetic_order": "ferromagnetic", "kind_of_order_is_decided_in_this_method": false}, "notes_on_the_results": {"notes": ["By Löwdin's projections, O1's p orbital along the axis of Vzz holds 1.62 electrons, and the two across it 1.70 each on average; O5's p orbital along the axis of Vzz holds 1.57 electrons, and the two across it 1.74 each on average; O6's p orbital along the axis of Vzz holds 1.56 electrons, and the two across it 1.74 each on average. These counts move charge from anions to cations, so they compare only between sites with like neighbours, and to about 0.03 electron. In our tests an imbalance of under 0.2 electron followed the gradient poorly.", "The remaining notes are on the crystal's structure and ground state.", "The crystal's relaxation began in space group Amm2 with 14 atoms in the primitive cell, and didn't keep that symmetry.", "The magnetic order is undecided, since an order that lay near or below parallel spins in rougher runs has no final run on this structure.", "The electrons with a U may settle in several states, and this is the lowest that a search found in this cell."]}, "run_times": {"this_property": ["r²SCAN+U single point with electric field gradients (28 atoms, 144 k-points, spin-polarised): 83 s on 16 vCPUs (AMD EPYC).", "r²SCAN+U single point (28 atoms, 144 k-points, spin-polarised): 1.7 min on 16 vCPUs (AMD EPYC).", "Together these used 49 vCPU-minutes."]}}